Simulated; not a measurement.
{"formula": "MoNi4Pt4", "space_group": "I4/mmm", "property": "magnetic ground state among collinear orders", "method": {"name": "r²SCAN", "program": "dft", "known_error": "On metals of V to Ni other than oxides and halides in our tests, it told rightly whether a magnet has a net moment or is an antiferromagnet in 82 of 96, made strong magnets' net moments 14% too large on average, and gave moments to 13 of 22 that have no magnetic order. Its competing phases and elements may have used any of our builds. Put on one zero, their energies agreed within 0.13 meV per atom in nine of ten, but about one magnetic run in fifty ended in another state."}, "notes": ["The moments are spins alone, and a site's is that within a sphere whose radius is about 0.4 of its atom's shortest bond.", "The values with spin–orbit coupling rest on a further run, with no atom moved and the spins started along c. All the others leave it out.", "Moments that are too large can reverse the polarisation's sign, as they do in iron.", "In our tests r²SCAN made most magnetic metals' net moments too large, a few by over half. A weak moment can be several times too large, and even a large one may not be real."], "caution": "Some of these results are doubtful; see the notes after them.", "values": {"magnetic_order": "ferromagnetic", "kind_of_order_is_decided_in_this_method": false, "net_moment_μB_per_formula_unit": 2.68, "magnetisation_T": 0.26, "site_moments_μB": {"Mo": -0.09, "Ni": 0.65, "Pt": 0.11}, "spin_polarisation_at_fermi_level_percent": -30, "with_spin_orbit": {"sizes_of_spin_moments_μB": {"Ni": 0.63}, "net_spin_moment_μB_per_formula_unit": 2.57}, "without_it_on_the_same_k_points": {"sizes_of_spin_moments_μB": {"Ni": 0.68}, "net_spin_moment_μB_per_formula_unit": 2.86}, "list_of_orders": [{"order": "spins opposed in none of the Ni–Ni pairs at 2.57 Å and half at 3.83 Å", "energy_meV_per_magnetic_atom": -0.2}, {"order": "parallel spins", "energy_meV_per_magnetic_atom": 0}, {"order": "spins opposed in none of the Ni–Ni pairs at 2.57 Å and all at 3.83 Å", "energy_meV_per_magnetic_atom": 9.7}, {"order": "spins opposed in half of the Ni–Ni pairs at 2.57 Å and all at 3.83 Å (0.5 μB on Ni)", "energy_meV_per_magnetic_atom": 13.9}, {"order": "spins opposed in all of the Ni–Ni pairs at 2.57 Å and none at 3.83 Å (0.3 μB on Ni)", "energy_meV_per_magnetic_atom": 18.2}]}, "structure": {"cell": {"a": 7.989, "c": 3.776}, "sites": [["Mo", "2a", 0, 0, 0], ["Ni", "8i", 0.3393, 0, 0], ["Pt", "8h", 0.3334, 0.3334, 0]], "relaxed_in": "r²SCAN", "starting_structure": "a calculated one from the Alexandria database"}, "ground_state": {"method": "r²SCAN", "program": "dft", "energy_above_hull_meV_per_atom": 110}, "notes_on_the_results": {"notes": ["By their coarse meshes of k-points, the list's energies can be several meV off.", "The polarisation is averaged over about 0.1 eV, and is negative since it favours the minority spin.", "The magnetic order is undecided, since the lowest states are too close to rank with confidence. One of them has opposed spins and no net moment, and the values are for another.", "This is the lowest state found from 14 collinear starts. The list's distances and energies, per Ni, are from rougher runs with fewer k-points, on the structure relaxed from parallel spins. With the two compared states relaxed and with the full k-points, the best other state lies 0.8 meV per Ni higher. The list leaves out further states, from +18.7 up."]}}